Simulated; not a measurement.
{"formula": "YAgOS", "space_group": "R-3m", "property": "electric field gradients and quadrupole couplings", "method": {"name": "r²SCAN", "program": "dft", "known_error": "In our tests on 74 crystals, 83 quadrupole couplings of various elements lay typically 10% from the measured ones, and within 25% four times in five, though small ones can be far off."}, "notes": ["The gradients are for atoms at rest. Vzz is the tensor's principal value of largest size. A coupling is the size of eQVzz/h, for the isotope's tabulated quadrupole moment Q (Stone, IAEA, INDC(NDS)-0833, 2021).", "The remaining notes are on the crystal's structure and ground state.", "r²SCAN puts Cu's and Ag's filled d levels too high, so such a compound's gap is typically 0.6 to 1.1 eV too narrow, and can close."], "values": {"sites": {"Ag": {"Vzz_1e21_V_per_m2": 3.75, "asymmetry": 0.0}, "Y": {"Vzz_1e21_V_per_m2": -0.89, "asymmetry": 0.0}, "O": {"Vzz_1e21_V_per_m2": -2.04, "asymmetry": 0.0, "Vzz_axis": "along c (towards a neighbouring Y)", "isotope": "17O", "quadrupole_coupling_size_MHz": 1.27, "highest_NQR_line_MHz": 0.38}, "S": {"Vzz_1e21_V_per_m2": 5.57, "asymmetry": 0.0, "isotope": "33S", "quadrupole_coupling_size_MHz": 9.35, "highest_NQR_line_MHz": 4.67}}}, "structure": {"cell": {"a": 3.907, "c": 31.575}, "sites": [["Ag", "6c", 0, 0, 0.1931], ["Y", "6c", 0, 0, 0.3775], ["O", "6c", 0, 0, 0.3067], ["S", "6c", 0, 0, 0.1013]], "relaxed_in": "r²SCAN", "starting_structure": "a calculated one from the Alexandria database"}, "ground_state": {"method": "r²SCAN", "program": "dft", "energy_above_hull_meV_per_atom": 69, "magnetic_order": "none"}, "notes_on_the_results": {"notes": ["By Löwdin's projections, O's p orbital along the axis of Vzz holds 1.69 electrons, and the two across it 1.66 each on average. These counts move charge from anions to cations, so they compare only between sites with like neighbours, and to about 0.03 electron. In our tests an imbalance of under 0.2 electron followed the gradient poorly."]}, "run_times": {"this_property": ["r²SCAN single point with electric field gradients (8 atoms, 338 k-points): 14 s on 4 vCPUs (Intel Xeon).", "r²SCAN single point (8 atoms, 338 k-points): 10 s on 4 vCPUs (AMD EPYC).", "Together these used 96 vCPU-seconds."]}}